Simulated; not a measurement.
{"formula": "Ca2NiAl4Sn2", "space_group": "I4/mmm", "property": "optical response and colour of a metal", "method": {"name": "r²SCAN", "program": "dft", "known_error": "In our tests on 21 metals, its reflectance near 633 nm missed the measured one by 4 percentage points in the median, but by 19 to 28 in copper, TiN and AuAl₂, and in an earlier test by 38 in VN."}, "notes": ["The spectrum is that of independent particles, without local fields or spin–orbit coupling. The free electrons' damping isn't calculated, but taken as 0.1 eV. The transitions between bands are smeared by 0.1 eV, and their lifetimes, which would smooth peaks and dips, are left out.", "A reflectance is a flat surface's at normal incidence, and the colour is that of its mirror reflection in daylight. They and ε are means over polarisations. The film is free-standing and has that mean ε, and the sunlight is AM1.5G. The sphere is far smaller than the wavelength, and a value for a range is a mean over photon energy.", "The lowest plasmon is taken as the first energy at which ε₁ rises through zero with an ε₂ under 2, or under 5 if that zero is sharp. The strongest peak of energy loss can lie far higher. Over 8 eV ε₁ often grazes zero, so the plasmon can be many eV wide, and another zero could have counted. Its energy hasn't been tested against measurement."], "values": {"unscreened_plasma_energy_of_free_electrons_eV": 2.65, "least_unscreened_plasma_energy_over_polarisations_eV": 1.86, "polarisation_of_plasmon_and_onset": "across c", "lowest_plasmon_eV": 14.04, "interband_onset_eV": null, "reflectance_percent": {"450 nm": 54, "550 nm": 56, "633 nm": 50, "650 nm": 50}, "permittivity_at_633_nm": {"ε1": 18, "ε2": 22}, "interband_ε2": {"0.5 eV": 24, "0.75 eV": 23, "1 eV": 11, "1.25 eV": 10, "1.5 eV": 10, "2 eV": 22, "3 eV": 22, "5 eV": 7.5}, "colour_CIELAB": {"L*": 79, "a*": -4, "b*": 0, "C*": 4}, "sunlight_absorbed_by_an_opaque_piece_percent": 50, "daylight_through_a_10_nm_film_percent": 15, "width_of_hyperbolic_range_eV": 0.0, "absorption_of_a_small_sphere_in_water_um2_per_um3": {"400 to 700 nm": 8.9, "700 to 1350 nm": 4.3}, "mean_interband_ε2_from_800_to_2500_nm": 15}, "structure": {"cell": {"a": 4.305, "c": 20.489}, "sites": [["Ca", "4e", 0, 0, 0.1823], ["Ni", "2a", 0, 0, 0], ["Al", "8g", 0, 0.5, 0.063], ["Sn", "4e", 0, 0, 0.3444]], "relaxed_in": "r²SCAN", "starting_structure": "a calculated one, made by putting other elements into a structure from the Materials Project or the Crystallography Open Database and relaxing it with the learned potential PET-OMat"}, "ground_state": {"method": "r²SCAN", "program": "dft", "energy_above_hull_meV_per_atom": 21, "magnetic_order": "none"}, "notes_on_the_results": {"notes": ["The free electrons' plasma energy is 2.65 eV (3.0 across c and 1.9 along c). The plasmon is given for light polarised across c, where the crystal conducts best. That polarisation's ε₁ first rises through zero at 1.03 eV, but with an ε₂ of 15 that is too damped to count as a plasmon. The lowest zero that is sharp, or has little loss, is the plasmon at 14.04 eV.", "Up to 8 eV, the mean ε₂ of the transitions between bands has a local peak of 31 at 2.3 eV. For light polarised across c, the ε₂ of the transitions between bands is already over 1 at 0.3 eV, the lowest energy that is looked at, so no onset is given. A clear window, in which it stays under 1 just above the plasmon, is looked for only where the plasmon lies under 5 eV.", "At 633 nm, depending on the polarisation, it reflects 48% across c and 55% along c, a contrast of 7 points.", "Between 0.5 and 5 eV, a small sphere of it in water absorbs with its most prominent peak at 1.07 eV, where its cross-section for each volume is 5.1 μm² per μm³ and ε is 1.7 + 14i for the polarisation that absorbs most. By 5 eV that cross-section has risen further, to 66. The sphere's plasmon needs ε₁ near −3.5 and a small ε₂.", "From 0.47 eV to 1.02 eV, ε₁ is negative for one polarisation and positive for another, and that is the widest of several such stretches. But to count as hyperbolic it has to be larger in size than ε₂ in both, and no such range is 0.05 eV wide. Within that stretch it comes nearest at 0.55 eV, where ε is −9.9 + 33i across c and 4.3 + 15i along c."]}, "run_times": {"this_property": ["r²SCAN single point with independent-particle optics (9 atoms, 400 k-points, 200-point k-mesh for the optics, 111 bands, k·p interpolation between the k-points): 75 s on 4 vCPUs (AMD EPYC)."]}}